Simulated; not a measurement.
{"formula": "LiAgRhF5", "space_group": "C2/c", "property": "spin–orbit splittings at the band edges", "method": {"name": "r²SCAN with spin–orbit coupling", "program": "dft", "known_error": "In our tests on 11 semiconductors with no atom heavier than tellurium, r²SCAN's split-off energies were typically 5% under the measured ones (in Carrier and Wei, arXiv:cond-mat/0403409), while its gaps are usually too narrow, and its spin splittings have had only one test against measurement (Sakano et al., arXiv:1205.3005)."}, "notes": ["The bands, and so the gap, were made self-consistent with spin–orbit coupling, with no atom moved.", "The crystal has an inversion, which with time reversal keeps every level twofold, so no band's spins are split.", "Coordinates of k are in the reciprocal axes of the conventional cell.", "The remaining notes are on the crystal's structure and ground state.", "r²SCAN puts Cu's and Ag's filled d levels too high, so such a compound's gap is typically 1 to 2 eV too narrow, and can close."], "structure": {"cell": {"a": 6.61, "b": 9.335, "c": 7.224, "beta": 111.4}, "sites": [["Li", "4e", 0, 0.3125, 0.25], ["Ag", "4e", 0, 0.65, 0.25], ["Rh", "4a", 0, 0, 0], ["F", "4e", 0, 0.9125, 0.25], ["F", "8f", 0.1146, 0.1894, 0.1139], ["F", "8f", 0.1954, 0.4367, 0.4327]], "relaxed_in": "r²SCAN", "starting_structure": "a calculated one from the Alexandria database"}, "values": {"r²SCAN_gap_without_the_coupling_eV": 1.74, "r²SCAN_gap_with_the_coupling_eV": 1.73, "valence_top_at": "near k = (0.58, 0.08, 0)", "conduction_bottom_at": "zone-boundary point k = (0, 1, 0)", "valence_spin_splitting_meV": 0, "valence_spin_splitting_coefficient_α_eV_Å": 0, "conduction_spin_splitting_meV": 0, "conduction_spin_splitting_coefficient_α_eV_Å": 0}, "ground_state": {"method": "r²SCAN", "program": "dft", "energy_above_hull_meV_per_atom": 10, "magnetic_order": "none"}, "notes_on_the_results": {"notes": ["Without the coupling, neither edge is a threefold level that lies clear of the other bands, so no split-off energy is given."]}, "run_times": {"this_property": ["r²SCAN+SOC single point with band energies (16 atoms, 48 k-points, with a search for the band edges over many further k-points): 9 s on 16 vCPUs (Intel Xeon)."]}}